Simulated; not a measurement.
{"formula": "Cs6Br5Cl", "space_group": "C2/m", "property": "electric field gradients and quadrupole couplings", "method": {"name": "r²SCAN+rVV10", "program": "dft", "known_error": "In our tests on 74 crystals, 83 quadrupole couplings of various elements lay typically 10% from the measured ones, and within 25% four times in five, though small ones can be far off."}, "notes": ["The gradients are for atoms at rest. Vzz is the tensor's principal value of largest size. A coupling is the size of eQVzz/h, for the isotope's tabulated quadrupole moment Q (Stone, IAEA, INDC(NDS)-0833, 2021). A site's number counts its element's sites in the structure's order.", "The remaining notes are on the crystal's structure and ground state.", "The gap of a halide in r²SCAN+rVV10 is typically 25 to 35% too narrow, by our tests."], "caution": "Some of these results are doubtful; see the notes after them.", "structure": {"cell": {"a": 8.786, "b": 15.216, "c": 8.783, "beta": 109.5}, "sites": [["Cs", "4i", 0.2572, 0, 0.747], ["Cs", "8j", 0.2443, 0.3372, 0.7451], ["Br", "2a", 0, 0, 0], ["Br", "4g", 0, 0.3302, 0], ["Br", "4h", 0, 0.1659, 0.5], ["Cl", "2d", 0, 0.5, 0.5]], "relaxed_in": "r²SCAN+rVV10", "starting_structure": "a calculated one from the Alexandria database"}, "values": {"sites": {"Cs1": {"Vzz_1e21_V_per_m2": 0.62, "asymmetry": 0.99, "isotope": "133Cs", "quadrupole_coupling_size_MHz": 0.051, "highest_NQR_line_MHz": 0.01}, "Cs2": {"Vzz_1e21_V_per_m2": 0.58, "asymmetry": 0.62, "isotope": "133Cs", "quadrupole_coupling_size_MHz": 0.048, "highest_NQR_line_MHz": 0.01}, "Br1": {"Vzz_1e21_V_per_m2": -0.73, "asymmetry": 0.99, "isotope": "79Br", "quadrupole_coupling_size_MHz": 5.47, "highest_NQR_line_MHz": 3.15}, "Br2": {"Vzz_1e21_V_per_m2": -0.46, "asymmetry": 0.01, "isotope": "79Br", "quadrupole_coupling_size_MHz": 3.4, "highest_NQR_line_MHz": 1.7}, "Br3": {"Vzz_1e21_V_per_m2": -0.35, "asymmetry": 0.07, "isotope": "79Br", "quadrupole_coupling_size_MHz": 2.6, "highest_NQR_line_MHz": 1.3}, "Cl": {"Vzz_1e21_V_per_m2": 0.094, "asymmetry": 0.01, "Vzz_axis": "at 77° to its shortest bond (to Cs)", "isotope": "35Cl", "quadrupole_coupling_size_MHz": 0.186, "highest_NQR_line_MHz": 0.093}}}, "ground_state": {"method": "r²SCAN+rVV10", "program": "dft", "energy_above_hull_meV_per_atom": 43, "magnetic_order": "none"}, "notes_on_the_results": {"notes": ["By Löwdin's projections, Cl's p orbital along the axis of Vzz holds 1.84 electrons, and the two across it 1.84 each on average. These counts move charge from anions to cations, so they compare only between sites with like neighbours, and to about 0.03 electron. In our tests an imbalance of under 0.2 electron followed the gradient poorly.", "Where the asymmetry is near 1, Vzz's sign and axis say little."]}, "run_times": {"this_property": ["r²SCAN+rVV10 single point with electric field gradients (12 atoms, 80 k-points): 6 s on 16 vCPUs (AMD EPYC).", "r²SCAN+rVV10 single point (12 atoms, 80 k-points): 13 s on 16 vCPUs (Intel Xeon).", "Together these used 5.1 vCPU-minutes."]}}